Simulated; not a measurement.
{"formula": "ZrVO4", "space_group": "I4_1md", "property": "dielectric response", "method": {"name": "r²SCAN+U (U = 1 eV on V) finite displacements for the vibrations and the Born charges, by forces and Berry phases, and HSE06 perturbation theory for the electronic permittivity, at 0 K, in its magnetic order", "program": "dft", "known_error": "In our tests of this method on magnetic insulators in which HSE06 gave a value, most of them with a U, the electronic permittivity was typically 5% from the measured one (12 crystals, whose mean errors reached 10%), and the static one typically 7% (15, many measured at room temperature, whose mean errors reached 21%)."}, "notes": ["Perturbation theory here doesn't take r²SCAN with spin, so the electronic permittivity is HSE06's, on the same structure.", "The indices and the reflectance, at normal incidence, hold well below the gap and above the vibrations, and the polarisability is by Clausius and Mossotti's relation. A single permittivity is a mean over directions, and the single index and the reflectance follow from the mean electronic permittivity. The principal indices are listed lowest first, and the birefringence is their spread.", "Tensors have x along a and y in the plane of a and b, and a Born tensor is that of the atom at its site's listed position, with a row for each direction of the field. An element's sites are numbered in the structure's order.", "The listed frequencies are harmonic, at Γ and transverse, with each degenerate set given once, and a negative one is imaginary. Stability away from Γ wasn't calculated.", "The remaining notes are on the crystal's structure and ground state.", "r²SCAN+U can choose the wrong magnetic order, or give one to a crystal that really has none.", "A U can give moments to a compound with one d electron that really has none, as it does the metal SrVO₃, and VO₂, whose ions really pair."], "caution": "Some of these results are doubtful; see the notes after them.", "structure": {"cell": {"a": 6.662, "c": 6.137}, "sites": [["Zr", "4a", 0, 0, 0], ["V", "4a", 0, 0, 0.4998], ["O", "8b", 0, 0.1919, 0.2729], ["O", "8b", 0, 0.1971, 0.7344]], "relaxed_in": "r²SCAN+U (U = 1 eV on V)", "starting_structure": "a calculated one from the Alexandria database"}, "values": {"static_permittivity": null, "electronic_permittivity": 5.73, "ionic_permittivity": null, "refractive_index": 2.39, "principal_refractive_indices": [2.344, 2.344, 2.492], "birefringence": 0.148, "reflectance_below_the_gap": 0.169, "electronic_polarisability_Å3_per_formula_unit": 9.95, "static_permittivity_tensor": null, "electronic_permittivity_tensor": [[5.49, 0, 0], [0, 5.49, 0], [0, 0, 6.21]], "born_charges_e": [{"site": "Zr", "mean": 6.14, "tensor": [[6.41, 0, 0], [0, 4.68, 0], [0, 0, 7.33]]}, {"site": "V", "mean": 6.11, "tensor": [[6.67, 0, 0], [0, 4.8, 0], [0, 0, 6.86]]}, {"site": "O1", "mean": -2.94, "tensor": [[-1.25, 0, 0], [0, -4.09, 0.33], [0, 0.51, -3.49]]}, {"site": "O2", "mean": -3.18, "tensor": [[-1.35, 0, 0], [0, -4.6, -0.6], [0, -0.15, -3.6]]}], "infrared_active_frequencies_cm-1": [-237, 99, 201, 216, 229, 318, 342, 412, 447, 471, 481, 487, 603, 738], "permittivity_that_each_adds": null, "other_optical_frequencies_cm-1": [130, 135, 269, 285, 360, 408, 413, 514, 630, 791], "highest_polar_longitudinal_frequency_cm-1": 795}, "ground_state": {"method": "r²SCAN+U", "program": "dft", "energy_above_hull_meV_per_atom": 104, "magnetic_order": "ferromagnetic"}, "notes_on_the_results": {"notes": ["The static permittivity is too unsure to count as a result. A vibration at Γ is imaginary, at 237i cm⁻¹, so in r²SCAN+U the crystal would distort, unless zero-point motion or heat holds it. The ions' response holds only at a minimum. Moving the atoms along the vibration at 237i cm⁻¹ would lower the space group to Cc or Cm, or further, depending on how its components are combined. From the electrons and the real vibrations alone, the static permittivity would be 34.0 in the plane of a and b and 86.7 along c, with a mean of 51.5. That leaves out a polar vibration that came out imaginary or at zero, so a real crystal's value may be far higher for a field along that vibration's dipole.", "The lowest optical vibration's kinetic energy is 57% O and 36% V, and the highest one's 100% O.", "By site, the lowest vibration's kinetic energy is 44% O2, 36% V and 13% O1.", "Where the gap without exact exchange is narrow or closed, as it is here, HSE06's electronic permittivity can be far off.", "For comparison, the crystal was relaxed again and calculated wholly in PBEsol, with a U of 2.4 eV on V. Its volume there is 0.9% smaller. Its gap on the k-mesh is then 0.60 eV. That gives a mean electronic permittivity of 8.67 and no firm static one, with the lowest vibration at 205i cm⁻¹. That relaxation, and any run in PBEsol with phonons or Berry phases, count in this record's times, but not in its values.", "The remaining notes are on the crystal's structure and ground state.", "Another structure of this formula, one from Alexandria in space group P2/c, lies 98 meV per atom below the crystal."]}, "run_times": {"this_property": ["r²SCAN+U finite-difference Γ-point phonons with their ground state (12 atoms, 256 k-points, spin-polarised): 7.5 min on 16 vCPUs (Intel Xeon).", "r²SCAN+U single point with Berry-phase polarisation (12 atoms, 7×7×7 k-mesh, spin-polarised): 28 s on 4 vCPUs (Intel Xeon).", "r²SCAN+U single point with Berry-phase polarisation, 14 runs (12 atoms, 7×7×7 k-mesh, spin-polarised): 11 to 68 s each on 16 vCPUs (Intel Xeon), summing to 9.0 min.", "HSE06 single point (12 atoms, 4×4×4 k-mesh, spin-polarised): 2.2 min on 16 vCPUs (Intel Xeon).", "HSE06 DFPT permittivity and Born charges with their ground state (12 atoms, 4×4×4 k-mesh, further k-points of its own for the field's response, spin-polarised): 3.5 min on 32 vCPUs (Intel Xeon).", "PBEsol+U single point, 5 runs (12 atoms, spin-polarised): from 8 s (32 k-points, light settings) to 22 s (256 k-points) on 4 vCPUs (Intel Xeon), summing to 57 s.", "PBEsol+U search for the lowest filling of the orbitals, 2 runs (12 atoms, 3×3×3 k-mesh, spin-polarised, light settings): 7 to 82 s each on 4 vCPUs (Intel Xeon).", "PBEsol+U relaxation (12 atoms, 5×5×5 k-mesh, spin-polarised, 7 steps): 28 s on 4 vCPUs (Intel Xeon).", "PBEsol+U single point with band energies, 3 runs (12 atoms, 256 k-points, spin-polarised): from 24 s (bands at 44 k-points) to 44 s (bands at 84 k-points) on 4 vCPUs (Intel Xeon), summing to 97 s.", "PBEsol+U DFPT Γ-point phonons, permittivity and Born charges with their ground state (12 atoms, 256 k-points, further k-points of its own for the field's response, spin-polarised): 3.4 min on 16 vCPUs (Intel Xeon).", "Together these used 8.1 vCPU-hours."]}}